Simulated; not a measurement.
{"reaction": "GeH3(NH2) → GeH2(NH2) + H", "what": "Loss of H from aminogermane as a radical, in the gas", "ligands": {"NH2": "amido"}, "about": "Each species is calculated as one uncharged molecule in vacuum, in its lowest form found, whatever its form in a real solid, liquid or vapour. Molecules are chosen to fill series, and some have never been made.", "series": ["Loss of H from MH3(NH2) as a radical, in the gas", "Loss of X from Ge(NH2)X3 as a radical, in the gas", "Loss of H from GeH3Z as a radical, in the gas"], "method": {"program": "The DFT code, in Gaussian basis sets, with all electrons and scalar relativity (X2C).", "structures": "Shapes, conformers and spins were searched with the learned potential OrbMol-v2. The lowest few of each spin were then relaxed in PBE0-D3(BJ), which also gave the harmonic vibrations. That used x2c-TZVPPall on C and H, and the energies' basis on other atoms.", "energies": "Single points on those structures, each with a search for lower electronic states, in x2c-TZVPPall (quadruple zeta from K on) with added diffuse functions, and with no counterpoise correction. Open shells are unrestricted, and so is a singlet where that lowers it. Each species has the spin that is lowest in ωB97M-V, which is the main method. ωB97M(2) is a double hybrid.", "CCSD(T)": "On restricted Hartree–Fock orbitals, in x2c-TZVPPall, plus MP2's change on going to x2c-QZVPPall with added diffuse functions. Hf to Hg instead have cc-pwCVTZ-PP and cc-pwCVQZ-PP, with core potentials. The valence is correlated, with any shells just under it, and the rest is frozen. It isn't extrapolated to a complete basis.", "thermal_terms": "An ideal gas at 1 bar, of rigid rotors with PBE0-D3(BJ)'s unscaled harmonic vibrations. The entropy of modes under about 100 cm⁻¹ is damped by Grimme's formula. Only one conformer counts, so entropies and free energies of floppy molecules are rough. All the methods share these terms, and the spin–orbit shift.", "charges_and_bond_orders": "Intrinsic charges and spin populations come from the DFT code's own form of intrinsic atomic orbitals, and bond orders are Wiberg–Mayer indices in similar orbitals.", "spin_orbit_coupling": "Only degenerate radicals' first-order lowering is counted, from their PBE0 orbitals, or for a free atom from the DFT code's built-in PBE atom."}, "check_against_measurements": "On 36 measured main-group bond enthalpies (nearly all to H, halogens or alkyls, and none of them to Ga or In), ωB97M-V is off by a mean of 10 kJ/mol (3.1%), and passes the marks that were set beforehand. Its changes between like molecules are 18% off, and 40 of the 40 clear ones have the right sign. The other methods' mean errors are PBE0-D3(BJ) 4.7% on 39, r²SCAN-D4 5.4% on 39, ωB97M(2) 3.3%, CCSD(T) 3.3% on 38. Cases that the two ωB97M functionals were probably fitted to don't count for those.", "check_of_the_search": "Of 139 random reactions that were searched again, with 2.5 times the effort and other random starts, 0 of 263 species and 2 of 32 saddles came out over 4 kJ/mol lower. The largest fall in a barrier was 41 kJ/mol (13%). The reaction enthalpies moved by a mean of 0.1 kJ/mol (0.04%). That leaves out 1 whose repeat hadn't ended.", "products_less_reactants": {"enthalpy_at_298_K_kJ_per_mol": {"ωB97M-V": 335.3, "PBE0-D3(BJ)": 324.2, "r²SCAN-D4": 323.6, "ωB97M(2)": 341.8, "CCSD(T)": 344.1}, "agreement": "The 5 values agree on its sign. They span 20 kJ/mol, or 6% of ωB97M-V's.", "its_parts_kJ_per_mol": {"ωB97M-V electronic energy": 353.9, "spin–orbit shift": 0.0, "PBE0-D3(BJ) zero-point energy": -24.1, "heating to 298 K": 5.5}, "PBE0-D3(BJ)_entropy_at_298_K_J_per_mol_K": 114, "ωB97M-V_Gibbs_energy_at_1_bar_kJ_per_mol": {"298 K": 301, "500 K": 277, "700 K": 253}, "D3(BJ)_dispersion's_part_of_PBE0's_value_kJ_per_mol": 1.1}, "the_broken_bond_in_PBE0-D3(BJ)": {"ligand": "H", "distances_Å": {"Ge–H": 1.538}, "bond_order": 0.91, "relaxed_force_constant_N_per_m": 255, "ligand's_intrinsic_charge_e": -0.13, "ligand's_Bader_charge_e": -0.37, "electronic_energy_to_part_the_unrelaxed_fragments_kJ_per_mol": 343, "their_relaxation_afterwards_kJ_per_mol": {"the rest": -1, "the ligand": 0}}, "ceilings_on_the_rate": {"method": "A rough ceiling, as no path was searched: the equilibrium constant, times the rate at which the two products would rejoin if every collision of hard spheres 5 Å across did so, and at most kT/h. A barrier to rejoining, a change of spin or the need to line up makes the real rate lower, perhaps by powers of ten. It's the forward rate alone, in the high-pressure limit, so a small molecule at a reactor's pressure can be far slower, and a surface far faster. The rates aren't checked against measurements, and an error of 10 kJ/mol changes one 8-fold at 300 °C. The methods share their entropies, whose error can be tenfold too, and isn't in the spread.", "200 °C": {"log10_of_the_rate_per_s": {"ωB97M-V": -20.4, "PBE0-D3(BJ)": -19.2, "r²SCAN-D4": -19.1, "ωB97M(2)": -21.1, "CCSD(T)": -21.4}, "spread_across_methods_in_powers_of_ten": 2.3, "in_ωB97M-V": {"set_by": "the products' parting", "ΔH_kJ_per_mol": 338, "log10_of_the_prefactor_of_exp(−ΔH/RT)_per_s": 16.9}}, "300 °C": {"log10_of_the_rate_per_s": {"ωB97M-V": -13.9, "PBE0-D3(BJ)": -12.9, "r²SCAN-D4": -12.9, "ωB97M(2)": -14.5, "CCSD(T)": -14.7}, "spread_across_methods_in_powers_of_ten": 1.9, "in_ωB97M-V": {"set_by": "the products' parting", "ΔH_kJ_per_mol": 339, "log10_of_the_prefactor_of_exp(−ΔH/RT)_per_s": 16.9}}, "400 °C": {"log10_of_the_rate_per_s": {"ωB97M-V": -9.4, "PBE0-D3(BJ)": -8.5, "r²SCAN-D4": -8.5, "ωB97M(2)": -9.9, "CCSD(T)": -10.1}, "spread_across_methods_in_powers_of_ten": 1.6, "in_ωB97M-V": {"set_by": "the products' parting", "ΔH_kJ_per_mol": 339, "log10_of_the_prefactor_of_exp(−ΔH/RT)_per_s": 17.0}}}, "species": [{"species": "GeH3(NH2)", "name": "aminogermane", "formula": "H5GeN", "spin": "singlet", "starts_relaxed": {"by the learned potential": 24, "by DFT, until clearly higher": 3}, "in_PBE0-D3(BJ)": {"bonds_to_the_centre": [{"ligand": "H", "count": 1, "distances_Å": {"Ge–H": 1.538}, "bond_order": 0.91, "relaxed_force_constant_N_per_m": 255, "ligand's_intrinsic_charge_e": -0.13}, {"ligand": "H", "count": 2, "distances_Å": {"Ge–H": 1.526}, "bond_order": 0.96, "relaxed_force_constant_N_per_m": 272, "ligand's_intrinsic_charge_e": -0.1}, {"ligand": "NH2", "count": 1, "distances_Å": {"Ge–N": 1.839}, "bond_order": 0.92, "relaxed_force_constant_N_per_m": 316, "ligand's_intrinsic_charge_e": -0.33}], "angles_degrees": {"H–Ge–H": [109, 111], "H–Ge–N": [107, 114]}, "centre's_charge_e": {"intrinsic": 0.65, "Bader": 1.6}, "dipole_moment_D": 1.08, "highest_filled_level_eV": -7.36, "orbital_gap_eV": 6.99, "zero_point_energy_kJ_per_mol": 128.3, "entropy_at_298_K_J_per_mol_K": 275, "strongest_harmonic_infrared_bands_[cm⁻¹,km/mol]": [[642, 102], [862, 77], [888, 120], [2097, 167], [2164, 211]], "atoms_Å": "Ge 0.000 0.000 0.000; H -0.265 -1.321 -0.742; H -1.312 0.769 0.130; H 0.593 -0.310 1.372; N 1.188 1.117 -0.851; H 0.873 1.419 -1.762; H 2.109 0.715 -0.960"}}, {"species": "GeH2(NH2)", "name": "amidodihydridogermanium", "formula": "H4GeN", "spin": "doublet", "⟨S²⟩_in_ωB97M-V": 0.753, "starts_relaxed": {"by the learned potential": 24, "by DFT, until clearly higher": 3}, "in_PBE0-D3(BJ)": {"bonds_to_the_centre": [{"ligand": "H", "count": 2, "distances_Å": {"Ge–H": 1.543}, "bond_order": 0.96, "relaxed_force_constant_N_per_m": 245, "ligand's_intrinsic_charge_e": -0.09}, {"ligand": "NH2", "count": 1, "distances_Å": {"Ge–N": 1.838}, "bond_order": 1.08, "relaxed_force_constant_N_per_m": 317, "ligand's_intrinsic_charge_e": -0.26}], "angles_degrees": {"H–Ge–H": [111], "H–Ge–N": [105, 106]}, "centre's_charge_e": {"intrinsic": 0.44, "Bader": 1.16}, "centre's_intrinsic_spin_population": 0.73, "dipole_moment_D": 1.24, "highest_filled_level_eV": -5.56, "orbital_gap_eV": 3.2, "zero_point_energy_kJ_per_mol": 104.2, "entropy_at_298_K_J_per_mol_K": 274, "strongest_harmonic_infrared_bands_[cm⁻¹,km/mol]": [[527, 120], [642, 69], [830, 54], [2031, 102], [2078, 204]], "atoms_Å": "Ge 0.000 0.000 0.000; H -0.769 -1.335 -0.090; H -0.442 0.958 -1.126; N -0.563 0.786 1.562; H -0.227 1.724 1.728; H -0.438 0.237 2.400"}}, {"species": "H", "name": "hydrogen atom", "formula": "H", "smiles": "[H]", "spin": "doublet", "⟨S²⟩_in_ωB97M-V": 0.75}], "run_times": ["search over shapes, conformers and spins, with the learned potential OrbMol-v2, 2 runs (6 to 7 atoms): 27 to 28 s each on 4 vCPUs (AMD EPYC).", "PBE0-D3(BJ) relaxations and vibrations, in the DFT code, 3 runs (1 to 7 atoms): 4 to 116 s each on 4 vCPUs (AMD EPYC, Intel Xeon).", "single points in four functionals, with PBE0's charges and bond orders, in the DFT code, 3 runs (1 to 7 atoms): 7 to 63 s each on 4 vCPUs (AMD EPYC, Intel Xeon).", "CCSD(T) in a triple-zeta basis, and MP2 in a quadruple-zeta one, in the DFT code, 2 runs (6 to 7 atoms): 5 to 22 s each on 8 vCPUs (AMD EPYC).", "CCSD(T) in a triple-zeta basis, and MP2 in a quadruple-zeta one, in the DFT code (1 atoms): 2 s on 4 vCPUs (AMD EPYC).", "PBE0-D3(BJ) single points of the two unrelaxed fragments, in the DFT code (6 atoms): 5 s on 4 vCPUs (AMD EPYC)."]}